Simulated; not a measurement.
{"material": "amorphous SiO₂/largely crystalline HfO₂ with an oxide layer of 75% Al and 25% Hg", "family": "dipole layers between amorphous silica and largely crystalline hafnia", "design": {"dopant": "Al", "codopant": "Hg", "share": 25}, "added_cations_1e14_per_cm2": {"Al": 5.44, "Hg": 1.81}, "method": "Learned potentials made this structure. NEP89 quenched the two films, and PET-MAD relaxed them, and then, with every mass set to 25 u, melted the middle of the stack at 5000 K, held it at 3200 K for 4.5 ps, cooled it to 1400 K in 9 ps and then to 100 K, and relaxed it. r²SCAN at 500 eV (PAW, Γ point, dipole correction) then relaxed it for up to 12 steps, towards 0.12 eV/Å. Atoms tagged 0 stayed where the potentials put them, and those tagged 2 moved as one body. The undoped stacks' and crystalline oxides' values were calculated beforehand in the DFT code, with the same PAW files. A threshold shift is the vacuum step of a blank, which is the same stack with a layer of HfO₂, less this stack's.", "check_against_measurements": "This method missed its check: for six elements, differences between mean shifts were 0.32 V off, where 0.25 was allowed and predicting no change gives 0.44. That supports a large change's direction, and not its size. The other quantities are unchecked. Measured with Al alone, in other stacks: +40 mV for each 10¹⁴/cm² (Suarez-Segovia et al., IEEE Electron Device Letters), and +0.12 V for 0.56 nm of its oxide (Zheng et al., IEEE Transactions on Electron Devices, 2022). No measured shift was compared for Hg.", "limits": "There is no silicon channel, gate metal or fixed charge, and the layer was put at the interface by hand. The potentials have no explicit long-range electrostatics. PET-MAD's energies favour large dipoles more than r²SCAN's do, so it probably exaggerates differences between layers. The slab's free faces can set its gap. The melt's height is fixed by an assumed volume for each oxide, which the added thickness mostly repeats.", "note": "This is one small glass. Its step scatters from glass to glass by 0.6 to 1.2 V, depending on the layer, so only the mean of many is a prediction. A state's shares are as the DFT code divides it among the atoms, and another division would give other shares.", "zero_of_the_shifts": "The blank only adds HfO₂ to HfO₂, which should shift nothing, yet its vacuum step lies 0.26 ± 0.05 V from that of the stack with no layer, for an unknown cause. So the zero of these shifts is unsure by about that much, and those from the blank were mostly more negative than the measured ones.", "threshold_shift_of_all_cells_V": {"mean": -0.363, "standard_error": 0.088, "cells": 101, "mean_from_the_stack_with_no_layer": -0.082}, "r2SCAN": {"vacuum_step_hafnia_less_silica_eV": -1.232, "slab_gap_eV": 2.153, "highest_filled_state_shares": {"O": 0.95, "Si": 0.0, "Hf": 0.04, "Hg": 0.0, "Al": 0.0}, "lowest_empty_state_shares": {"O": 0.51, "Si": 0.02, "Hf": 0.03, "Hg": 0.43, "Al": 0.01}, "threshold_shift_V": -0.063, "largest_force_left_eV_per_angstrom": 0.69, "dopants": {"Al": {"effective_coordination_number": 4.07, "oxygen_bond_angstrom": 1.792, "share_of_its_oxygens_on_Si": 0.32, "share_of_its_oxygens_on_Hf": 0.68}, "Hg": {"effective_coordination_number": 2.21, "oxygen_bond_angstrom": 2.138, "share_of_its_oxygens_on_Si": 0.4, "share_of_its_oxygens_on_Hf": 0.6}}, "Si_O_Si_bridges": 44, "oxygens_on_one_Si": 8, "O_O_bonds": 0}, "structure_from_the_learned_potentials": {"cell_angstrom": [10.5, 10.5, 29.0], "elements": "O O Si O O O O Si O O O Si O O O Si O Si Si O O O O O O O Si O Si Si O O O Si O O Si O Si O Si O O O O Si O O Si O Si O O O O Si O O Si O O Si Si O O Si Si O Si Si O O O O Hf O O O O O O O O O Hf Hf O Hf Hf O O Hf O Hf O O O Hf O Hf Hf O O O O O O Hf Hf O O O Hf Hf O O Hf O Hf O O Hf O O O Hf O O O O Hf Hf O Hf O O O Hf O O O O Hf Hf O Hg O O O O Al Hg O Al Al Al O Al Al O O O O", "tags": "1000100110000110010010110010011010101111100110011111001110000100111100112212111222122212111221121121212122212211121212112222122111122211211121211111111111111111111", "positions_angstrom": [[6.47, 9.068, 10.08], [10.329, 9.98, 5.662], [3.38, 1.358, 6.365], [6.757, 5.049, 8.559], [0.733, 9.099, 10.09], [6.169, 8.656, 5.862], [4.841, 9.188, 8.044], [3.87, 6.61, 11.681], [4.826, 0.396, 14.963], [3.032, 5.545, 5.437], [8.821, 7.913, 5.738], [7.364, 7.682, 6.405], [7.902, 3.769, 6.59], [8.721, 7.55, 10.389], [3.514, 1.887, 10.666], [0.332, 0.782, 6.48], [10.494, 8.426, 7.77], [4.379, 2.056, 9.273], [10.331, 9.633, 8.859], [9.469, 2.91, 8.586], [5.888, 4.816, 13.537], [4.723, 3.605, 9.186], [4.772, 5.887, 10.456], [5.677, 1.03, 9.288], [10.488, 4.592, 6.882], [1.016, 7.548, 5.471], [9.946, 3.868, 9.85], [3.54, 8.05, 6.099], [9.413, 3.357, 7.025], [6.378, 6.387, 13.362], [8.875, 5.007, 10.241], [0.295, 0.471, 8.084], [10.18, 2.99, 11.183], [10.304, 8.426, 6.14], [7.0, 0.006, 13.423], [1.853, 0.997, 6.044], [1.701, 8.73, 11.355], [3.403, 7.798, 16.154], [3.47, 0.402, 11.304], [8.085, 3.486, 12.905], [9.623, 3.017, 12.715], [9.912, 2.078, 6.158], [6.963, 6.157, 6.101], [6.369, 3.873, 11.06], [0.832, 4.596, 9.349], [3.625, 4.202, 6.203], [1.872, 6.428, 7.602], [3.023, 7.829, 10.971], [7.849, 8.498, 9.44], [3.894, 9.936, 10.114], [5.706, 4.704, 9.832], [2.046, 10.332, 11.781], [3.558, 1.579, 7.972], [3.666, 2.724, 5.513], [2.727, 5.762, 12.442], [5.306, 9.928, 9.376], [4.496, 0.124, 12.485], [4.324, 0.111, 5.898], [2.386, 6.914, 6.118], [5.187, 4.408, 6.57], [7.48, 7.823, 8.004], [8.879, 6.229, 11.344], [4.714, 9.126, 6.443], [2.556, 3.998, 7.426], [10.16, 6.01, 12.253], [6.497, 3.615, 12.657], [5.567, 0.69, 13.515], [9.507, 1.429, 13.11], [6.7, 4.818, 6.947], [1.29, 4.928, 7.838], [7.496, 6.289, 12.178], [8.775, 9.816, 9.221], [6.368, 5.687, 23.499], [1.118, 8.441, 21.738], [0.409, 7.126, 19.581], [1.11, 5.713, 21.547], [5.681, 2.296, 13.173], [9.453, 0.147, 15.382], [6.415, 9.698, 19.87], [4.622, 8.443, 21.727], [4.62, 0.468, 21.542], [6.368, 0.437, 23.494], [3.748, 5.141, 17.567], [2.866, 5.688, 23.493], [9.871, 9.561, 22.036], [8.116, 1.724, 23.131], [0.108, 3.793, 13.706], [8.117, 6.973, 23.129], [1.245, 0.374, 19.142], [10.276, 5.198, 19.543], [0.848, 2.26, 18.52], [4.618, 1.726, 23.125], [4.617, 3.192, 21.736], [4.538, 0.042, 19.468], [6.292, 4.56, 20.006], [9.868, 8.126, 23.563], [2.464, 6.858, 19.097], [8.254, 9.238, 18.75], [6.366, 8.128, 23.55], [4.239, 5.92, 19.394], [4.618, 6.978, 23.12], [1.38, 5.841, 14.893], [6.366, 2.878, 23.56], [7.32, 0.327, 17.613], [1.114, 3.189, 21.736], [9.865, 5.684, 23.499], [8.124, 8.438, 21.738], [0.005, 9.093, 16.191], [9.863, 4.308, 22.029], [9.864, 2.876, 23.556], [2.883, 9.579, 19.942], [3.76, 2.379, 16.608], [9.681, 4.32, 17.853], [2.864, 4.309, 22.029], [1.872, 10.0, 17.459], [2.871, 8.127, 23.55], [2.237, 6.35, 16.855], [9.871, 0.435, 23.508], [8.951, 1.435, 16.96], [9.35, 5.479, 16.116], [2.865, 2.877, 23.556], [2.871, 9.56, 22.025], [8.123, 0.462, 21.551], [4.619, 5.713, 21.543], [1.24, 4.499, 17.075], [1.116, 1.724, 23.128], [2.872, 0.436, 23.492], [8.534, 2.719, 18.52], [1.602, 9.703, 14.963], [7.044, 6.928, 14.709], [3.272, 9.7, 16.05], [6.368, 4.309, 22.03], [8.114, 3.184, 21.736], [1.115, 6.975, 23.127], [8.738, 7.322, 19.41], [9.934, 3.011, 16.183], [8.115, 5.712, 21.547], [2.678, 3.225, 18.177], [3.078, 4.232, 19.901], [3.139, 1.477, 19.189], [1.113, 0.466, 21.547], [10.197, 9.256, 19.922], [6.374, 9.561, 22.025], [5.753, 1.312, 16.698], [9.864, 7.835, 14.9], [1.14, 0.966, 13.718], [5.036, 7.129, 12.755], [5.739, 2.485, 18.278], [7.78, 5.061, 18.168], [5.894, 6.979, 19.233], [0.165, 4.518, 15.314], [2.92, 2.687, 14.593], [7.394, 1.764, 15.495], [8.3, 0.782, 14.234], [1.17, 6.392, 13.137], [6.986, 3.56, 18.76], [8.446, 8.321, 16.984], [8.51, 7.033, 15.683], [7.408, 6.14, 19.564], [0.588, 7.443, 17.564], [9.889, 10.44, 17.932], [1.104, 8.092, 12.662], [4.69, 10.251, 17.49]]}, "structure_after_r2SCAN": {"cell_angstrom": [10.5, 10.5, 29.0], "elements": "O O Si O O O O Si O O O Si O O O Si O Si Si O O O O O O O Si O Si Si O O O Si O O Si O Si O Si O O O O Si O O Si O Si O O O O Si O O Si O O Si Si O O Si Si O Si Si O O O O Hf O O O O O O O O O Hf Hf O Hf Hf O O Hf O Hf O O O Hf O Hf Hf O O O O O O Hf Hf O O O Hf Hf O O Hf O Hf O O Hf O O O Hf O O O O Hf Hf O Hf O O O Hf O O O O Hf Hf O Hg O O O O Al Hg O Al Al Al O Al Al O O O O", "tags": "1000100110000110010010110010011010101111100110011111001110000100111100112212111222122212111221121121212122212211121212112222122111122211211121211111111111111111111", "positions_angstrom": [[6.445, 9.043, 10.091], [10.329, 9.98, 5.662], [3.38, 1.358, 6.365], [6.757, 5.049, 8.559], [0.746, 9.091, 10.084], [6.169, 8.656, 5.862], [4.841, 9.188, 8.044], [3.914, 6.607, 11.717], [4.71, 0.52, 14.814], [3.032, 5.545, 5.437], [8.821, 7.913, 5.738], [7.364, 7.682, 6.405], [7.902, 3.769, 6.59], [8.721, 7.542, 10.391], [3.436, 1.892, 10.629], [0.332, 0.782, 6.48], [10.494, 8.426, 7.77], [4.355, 2.057, 9.276], [10.331, 9.633, 8.859], [9.469, 2.91, 8.586], [5.872, 4.814, 13.491], [4.723, 3.605, 9.186], [4.764, 5.851, 10.505], [5.635, 1.014, 9.351], [10.488, 4.592, 6.882], [1.016, 7.548, 5.471], [9.954, 3.878, 9.82], [3.54, 8.05, 6.099], [9.413, 3.357, 7.025], [6.398, 6.402, 13.346], [8.877, 5.005, 10.223], [0.295, 0.471, 8.084], [10.217, 3.0, 11.141], [10.304, 8.426, 6.14], [6.904, -0.155, 13.447], [1.853, 0.997, 6.044], [1.683, 8.778, 11.378], [2.992, 7.937, 15.846], [3.414, 0.399, 11.254], [8.204, 3.706, 12.947], [9.605, 2.918, 12.629], [9.912, 2.078, 6.158], [6.963, 6.157, 6.101], [6.453, 3.899, 11.028], [0.837, 4.618, 9.354], [3.625, 4.202, 6.203], [1.872, 6.428, 7.602], [2.982, 7.765, 11.061], [7.837, 8.5, 9.442], [3.816, 9.896, 10.072], [5.718, 4.695, 9.82], [2.038, 10.34, 11.81], [3.558, 1.579, 7.972], [3.666, 2.724, 5.513], [2.82, 5.728, 12.635], [5.27, 9.909, 9.392], [4.549, 0.126, 12.327], [4.324, 0.111, 5.898], [2.386, 6.914, 6.118], [5.187, 4.408, 6.57], [7.48, 7.823, 8.004], [8.876, 6.213, 11.325], [4.714, 9.126, 6.443], [2.556, 3.998, 7.426], [10.142, 5.916, 12.268], [6.608, 3.643, 12.613], [5.549, 0.696, 13.403], [9.308, 1.362, 12.908], [6.7, 4.818, 6.947], [1.29, 4.928, 7.838], [7.497, 6.295, 12.168], [8.775, 9.81, 9.238], [6.19, 5.812, 23.329], [0.94, 8.566, 21.568], [0.242, 7.226, 19.517], [0.932, 5.838, 21.377], [5.854, 2.269, 13.025], [9.364, 0.227, 15.307], [6.242, 9.814, 19.691], [4.444, 8.568, 21.556], [4.443, 0.593, 21.371], [6.191, 0.562, 23.324], [3.64, 5.316, 17.388], [2.688, 5.814, 23.323], [9.693, 9.686, 21.866], [7.939, 1.849, 22.961], [0.295, 3.425, 13.699], [7.939, 7.098, 22.958], [1.085, 0.504, 19.004], [10.053, 5.283, 19.475], [0.715, 2.399, 18.411], [4.44, 1.851, 22.955], [4.439, 3.317, 21.566], [4.357, 0.111, 19.305], [6.104, 4.641, 19.796], [9.69, 8.251, 23.393], [2.347, 6.957, 18.969], [8.108, 9.34, 18.665], [6.188, 8.253, 23.38], [4.144, 6.005, 19.251], [4.44, 7.103, 22.95], [1.296, 5.758, 14.774], [6.188, 3.003, 23.39], [7.148, 0.45, 17.496], [0.936, 3.314, 21.565], [9.687, 5.809, 23.329], [7.946, 8.563, 21.568], [-0.109, 9.211, 16.158], [9.686, 4.433, 21.858], [9.687, 3.001, 23.386], [2.687, 9.699, 19.77], [3.243, 2.842, 15.968], [9.537, 4.428, 17.772], [2.687, 4.434, 21.858], [1.689, 10.082, 17.287], [2.694, 8.253, 23.38], [2.065, 6.498, 16.876], [9.694, 0.561, 23.337], [8.793, 1.536, 16.842], [9.272, 5.522, 15.981], [2.688, 3.002, 23.385], [2.693, 9.686, 21.854], [7.946, 0.587, 21.38], [4.441, 5.838, 21.373], [1.079, 4.651, 17.013], [0.938, 1.85, 22.957], [2.695, 0.562, 23.322], [8.278, 2.876, 18.313], [1.52, 10.203, 14.744], [7.033, 6.97, 14.685], [3.123, 9.85, 15.876], [6.19, 4.434, 21.86], [7.937, 3.31, 21.566], [0.937, 7.1, 22.957], [8.6, 7.441, 19.293], [9.87, 3.06, 16.093], [7.938, 5.837, 21.376], [2.544, 3.343, 17.953], [2.923, 4.334, 19.704], [3.052, 1.576, 18.863], [0.936, 0.591, 21.376], [10.031, 9.355, 19.778], [6.197, 9.686, 21.855], [5.691, 1.388, 16.474], [9.941, 7.886, 14.862], [1.03, 1.502, 14.123], [5.055, 7.156, 12.773], [5.489, 2.871, 17.698], [7.652, 5.262, 17.986], [5.773, 7.091, 19.105], [0.076, 4.512, 15.252], [3.385, 4.21, 14.41], [7.336, 1.805, 15.308], [8.226, 0.727, 14.098], [1.087, 6.466, 13.125], [6.747, 3.785, 18.418], [8.404, 8.471, 16.851], [8.527, 7.129, 15.595], [7.288, 6.254, 19.452], [0.399, 7.547, 17.542], [9.743, 10.597, 17.861], [1.044, 8.116, 12.656], [4.502, 10.429, 17.3]]}, "run_times": ["melt and quench of 2 cells with the learned potential PET-MAD, 64 runs (163 atoms): 2,232 to 5,127 s each on 4 vCPUs (AMD EPYC, Intel Xeon).", "r²SCAN relaxation, 123 runs (163 atoms): 96 to 1,731 s each on 16 vCPUs (AMD EPYC, Intel Xeon).", "HSE06 single point, 3 runs (163 atoms): 412 to 767 s each on 16 vCPUs (AMD EPYC, Intel Xeon)."]}